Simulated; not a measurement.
{"formula": "Cd2Sn3O8", "space_group": "C2/m", "property": "Mössbauer parameters", "of": {"nucleus": "119Sn"}, "method": {"name": "r²SCAN", "program": "dft", "known_error": "In our tests its isomer shifts missed 27 measured ones by 0.12 mm/s on average, and its splittings were typically a quarter off, and too large for tin(II)."}, "notes": ["The parameters are for atoms at rest. Velocities are for the γ ray of 23.87 keV. The splitting has the sign of eQVzz, for the excited level's tabulated quadrupole moment Q of −132 mb (Stone, IAEA, INDC(NDS)-0833, 2021). A site's number counts its element's sites in the structure's order.", "The isomer shift is against CaSnO₃ or SnO₂, from the density at the nucleus by a straight line that is fitted to the measured shifts of 27 sites. How well it ranks similar crystals hasn't been tested.", "Spin–orbit coupling is left out, which can move the gradients at and beside Sn. In our tests it moved some heavy elements' by next to nothing, and Bi's in Bi₂Se₃ by over half.", "Where the asymmetry is near 1, the signs and Vzz's axis say little.", "The remaining notes are on the crystal's structure and ground state.", "The gap of an oxide of Zn, Cd, In or tetravalent Sn in r²SCAN is often half the real one."], "structure": {"cell": {"a": 10.9, "b": 6.31, "c": 5.377, "beta": 107.23}, "sites": [["Cd", "4i", 0.2858, 0, 0.867], ["Sn", "2a", 0, 0, 0], ["Sn", "4h", 0, 0.2588, 0.5], ["O", "4i", 0.1005, 0, 0.3953], ["O", "4i", 0.3939, 0, 0.5807], ["O", "8j", 0.1122, 0.222, 0.8841]], "relaxed_in": "r²SCAN", "starting_structure": "a calculated one from the Alexandria database"}, "values": {"sites": {"Sn1": {"isomer_shift_mm_per_s": 0.23, "quadrupole_splitting_mm_per_s": 0.63, "Vzz_1e21_V_per_m2": -6.84, "asymmetry": 0.81, "Vzz_axis": "at 49° to its shortest bond (to O)"}, "Sn2": {"isomer_shift_mm_per_s": 0.23, "quadrupole_splitting_mm_per_s": -0.53, "Vzz_1e21_V_per_m2": 6.09, "asymmetry": 0.53, "Vzz_axis": "along a"}}, "mean_isomer_shift_mm_per_s": 0.23}, "ground_state": {"method": "r²SCAN", "program": "dft", "energy_above_hull_meV_per_atom": 41, "magnetic_order": "none"}, "notes_on_the_results": {"notes": ["By Löwdin's projections, Sn1's valence shell holds 0.84 s and 1.50 p electrons, of which the p orbital along the axis of Vzz holds 0.51 electrons, and the two across it 0.49 each on average; Sn2's valence shell holds 0.84 s and 1.49 p electrons, of which the p orbital along the axis of Vzz holds 0.49 electrons, and the two across it 0.50 each on average. These counts move charge from anions to cations, so they compare only between sites with like neighbours, and to about 0.03 electron. In our tests an imbalance of under 0.2 electron followed the gradient poorly. In a few test crystals an s electron was worth about +3.6 mm/s of shift, and a p electron −0.4."]}, "run_times": {"this_property": ["r²SCAN single point with electric field gradients (13 atoms, 216 k-points): 23 s on 4 vCPUs (Intel Xeon).", "r²SCAN single point (13 atoms, 216 k-points): 21 s on 4 vCPUs (Intel Xeon).", "Together these used 2.9 vCPU-minutes."]}}